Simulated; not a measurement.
{"formula": "KLiSnS2", "space_group": "C2/m", "property": "effective masses", "method": {"name": "r²SCAN+rVV10 without spin–orbit coupling or phonons, as the bare bands' conductivity masses, averaged over each edge's carriers at 300 K", "program": "The DFT code and BoltzTraP2 26.3.1", "known_error": "We have no test on bands as narrow as its holes', whose masses depend strongly on the functional, and whose real carriers often hop as small polarons, while in our tests the electrons' masses of 12 semiconductors were 8% off HSE06's."}, "notes": ["The layers lie in the bc plane.", "A carrier's mass is the harmonic mean over directions.", "The distance to the next band is the least at one k-point, among the states within 0.1 eV of the edge.", "Coordinates of k are in the reciprocal axes of the conventional cell.", "The remaining notes are on the crystal's structure and ground state.", "The gap in r²SCAN+rVV10 is typically 20 to 30% too narrow, by our tests."], "structure": {"cell": {"a": 15.078, "b": 3.968, "c": 8.755, "beta": 100.57}, "sites": [["K", "4i", 0.1608, 0, 0.2829], ["Li", "4i", 0.2005, 0, 0.9177], ["Sn", "4i", 0.4403, 0, 0.2821], ["S", "4i", 0.1564, 0, 0.6391], ["S", "4i", 0.3627, 0, 1.0029]], "relaxed_in": "r²SCAN+rVV10", "starting_structure": "a calculated one from the Alexandria database"}, "values": {"electron_mass_mₑ": 0.35, "electron_masses_by_direction_mₑ": {"along b": 0.2, "at 3° from [10−1]": 0.48, "at 24° from the normal to the ab plane": 0.65}, "electron_mass_within_layers_mₑ": 0.3, "electron_density_of_states_mass_mₑ": 0.38, "effective_density_of_conduction_states_at_300_K_per_cm3": 5.9e+18, "conduction_bottom_at": "zone-boundary point k = (1, 0, 0)", "distance_to_the_next_conduction_band_eV": 0.6, "hole_mass_mₑ": 3.7, "hole_masses_by_direction_mₑ": {"at 3° from a": 2.5, "along b": 3.6, "at 3° from the normal to the ab plane": 7.2}, "hole_mass_within_layers_mₑ": 4.8, "hole_density_of_states_mass_mₑ": 6.5, "effective_density_of_valence_states_at_300_K_per_cm3": 4.2e+20, "valence_top_at": "zone-boundary point k = (1, 0, 0)", "distance_to_the_next_valence_band_eV": 0.28}, "ground_state": {"method": "r²SCAN+rVV10", "program": "dft", "energy_above_hull_meV_per_atom": 34, "magnetic_order": "none"}, "run_times": {"this_property": ["r²SCAN+rVV10 single point with band energies, 5 runs (10 atoms, 36 k-points): from 9 s (bands at 69 k-points) to 10 s (bands at 256 k-points) on 16 vCPUs, summing to 46 s.", "r²SCAN+rVV10 single point with band energies, 2 runs (10 atoms, 36 k-points): 5 s (bands at 1 k-point) and 6 s (bands at 5 k-points) on 4 vCPUs (AMD EPYC).", "BoltzTraP2, band interpolation and Boltzmann transport (10 atoms, 4 bands, 586 irreducible k-points): 35 s on 4 vCPUs (AMD EPYC).", "Together these used 15 vCPU-minutes."]}}